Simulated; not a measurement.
{"formula": "Mn3Zn7", "space_group": "C2/m", "property": "orbital make-up of the electronic states", "method": {"name": "r²SCAN, with Löwdin's projections of the states", "program": "our DFT code", "known_error": "In our tests on 61 crystals, our DFT code and VASP agreed within 0.05 eV on a centre and 1 point on a share nine times in ten, but another choice of orbitals often changes a share by 10 to 60% of itself, and typically moves a centre by 0.1 eV, or by 0.3 for an early metal's d and 0.7 for a metal's p."}, "notes": ["Our DFT code projects the states on free atoms' orbitals, made orthogonal by Löwdin's method, and our own script averages over energy, so counts and shares are approximate.", "A shell's centre is the mean energy of the middle 80% of its filled states, over all its element's atoms, and its marks are the means around their 10% and 90% points. Its count includes its share of the bonds, so a formally empty shell has one too.", "In our tests against measurement (in arXiv:1505.05245 and arXiv:2007.11150), r²SCAN put the d states of Zn and Cd 1.6 to 3.2 eV too high.", "Energies are from the Fermi level, and states are counted down to −12 eV, or −17 for Zn 3d. A shell may have gaps between its marks, so its centre is a mean and needn't be a level. Weight in a distant band can pull a mark far out, and the centre too.", "Densities of states are of both spins, and are converged to about 5%, except beside narrow peaks and in dips. Those at the Fermi level are averaged over about 0.1 eV, so beside a steep edge they take in its tail.", "The remaining notes are on the crystal's structure and ground state.", "r²SCAN can give a metal moments that are too large, or that the real one lacks, and can choose the wrong order."], "caution": "Some of these results are doubtful; see the notes after them.", "values": {"filled_shells": {"Mn 3d": {"electrons_per_atom": 5.8, "centre_eV": -2.9, "lower_mark_eV": -4.5, "upper_mark_eV": -0.9}, "Zn 3d": {"electrons_per_atom": 10.0, "centre_eV": -7.7, "lower_mark_eV": -8.2, "upper_mark_eV": -7.2}}, "states_at_the_fermi_level_per_eV_per_atom": 0.4, "mean_states_per_eV_per_atom_in_ranges_from_the_fermi_level": {"−1.5 to 0 eV": 0.42, "−0.3 to 0 eV": 0.4, "0 to 0.3 eV": 0.37, "0 to 1.5 eV": 0.42}, "shares_at_the_fermi_level_percent": {"Mn 3d": 52, "Zn 3d": 2, "the rest": 47}, "states_at_the_fermi_level_per_eV_per_atom_of_its_element": {"Mn 3d": 0.69, "Zn 3d": 0.009}}, "structure": {"cell": {"a": 13.787, "b": 3.934, "c": 5.352, "beta": 105.56}, "sites": [["Mn", "2a", 0, 0, 0], ["Mn", "4i", 0.199, 0, 0.609], ["Zn", "2c", 0, 0, 0.5], ["Zn", "4i", 0.1989, 0, 0.1105], ["Zn", "4i", 0.3969, 0, 0.1853], ["Zn", "4i", 0.4008, 0, 0.6887]], "relaxed_in": "r²SCAN", "starting_structure": "a calculated one from the Alexandria database"}, "ground_state": {"method": "r²SCAN", "program": "our DFT code", "energy_above_hull_meV_per_atom": 19, "magnetic_order": "ferromagnetic", "kind_of_order_is_decided_in_this_method": false}, "notes_on_the_results": {"notes": ["Within 1.5 eV of the Fermi level the density of states, per eV and atom and averaged over about 0.1 eV, is highest (0.50) at +0.60 eV. Within 1.5 eV of the Fermi level it is lowest (0.33) at +1.05 eV.", "The rest of the states lies in shells that aren't named, such as most elements' outer s, or in no orbital, as between the atoms. At the Fermi level it is so large that the named shells are a poor description. Most metals' empty p shells aren't projected on, so their neighbours' counts and shares take in part of that weight.", "The remaining notes are on the crystal's structure and ground state.", "The magnetic order is undecided, since the lowest states are too close to rank with confidence."]}, "run_times": {"this_property": ["Our DFT code, r²SCAN single point with density of states (10 atoms, 700 k-points, 3,757-point k-mesh for the density of states, spin-polarised): 2.3 min on 16 vCPUs (AMD EPYC)."]}}